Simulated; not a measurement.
{"property": "capture of carriers at a defect's level", "host": "Hf₀.₅Zr₀.₅O₂ in hafnia's polar orthorhombic form, with Hf and Zr in alternate (001) planes", "formula": "HfZrO4", "space_group": "Pc", "defect": "Ta on a site of Hf next to a vacancy of O", "symbol": "Ta_Hf–v_O", "level": "(+2/+1)", "lies_on": "site 3 of O's 4 kinds (2 Hf and 2 Zr at a mean 2.19 Å in the crystal)", "method": "Every value is calculated by DFT, and not measured, in our plane-wave PAW DFT code. Each is under its method's name: the screened hybrid HSE06; DD-r²SCAN, which is r²SCAN with a share of 1/ε∞ = 0.205 of unscreened exact exchange; the middle-range hybrid HISS; or plain r²SCAN, whose gap is too narrow. The cell has 144 sites, on r²SCAN's lattice, with one mean-value k-point and smooth cutoffs centred on 510 eV (HSE06 and HISS) and 540 eV (DD-r²SCAN and r²SCAN). Each charge's start came from a search of many sites, shapes and spins in r²SCAN and HSE06, on an earlier build. HSE06 relaxed those starts. To find two states that a downhill path joins, one charge's structure is then given the other charge and relaxed. Each method relaxed both states at those spins, and followed each along the line through the minima, with closed shells kept unpolarised. Lower electronic states were searched for at both minima's structures, and not at the other points. The points take a looser SCF tolerance than the default, which moved a test's energy by under 0.2 meV. Where the carrier leaves its orbital on the defect, the difference of the two curves is extended as a straight line. Levels have Kumagai and Oba's correction (Phys. Rev. B 89, 195205), and count from that method's own band edges. The ions beyond the cell are added, as a second vibration that a point charge displaces, to the relaxation energies, Huang–Rhys factors, light, barriers and cross-sections. Cross-sections follow Alkauskas, Yan and Van de Walle (Phys. Rev. B 90, 075202), on each method's anharmonic curves. All take HSE06's electron–phonon coupling with the bands within 26 meV of the edge, uncorrected for the cell's charge, and a point charge's Sommerfeld factor at HSE06's harmonic mean mass. That analysis is by our own code. There is no spin–orbit coupling, dispersion term, vibrational entropy or narrowing of the gap by vibrations.", "lab_check": {"result": "This kind missed most of the marks that were set before it was compared with measurements. Only its levels passed. The figures are HSE06's, mostly for Si, Ge and GaN, and no gate oxide or silicon nitride was checked.", "levels": "Passed in HSE06 and DD-r²SCAN, and missed in the other two. 55 of 57 were found, and missed by 0.13 eV on average (10% of the gap), and by up to 0.67. DD-r²SCAN's missed by 0.13, HISS's by 0.18 and r²SCAN's by 0.28. Differences within a host missed by 0.14 eV, which is 90% of their mean size, though those over 0.2 eV had the right sign in 93% of pairs. The only three in oxides (Ga₂O₃ and ZnO) were all about 0.4 eV too shallow (34 to 71% of their depth). HSE06's gaps of GaN and AlN are 8% too narrow, and the other hybrids' 5 to 16% too wide. Oxides' gaps may be further off.", "relaxation_energies": "Missed. 20 were too large by 0.17 eV on average (53% of the measured mean), as an offset and not a factor, and the other hybrids' were larger still. In GaN about 0.07 eV of that comes from how the measured ones are defined. Changes within a host were good to 28%, and those over 0.1 eV had the right sign in 96% of pairs. Ten phonon energies were 37% too low, largely as they leave out the ions beyond the cell.", "light": "Missed. All 16 energies were too low, by 0.45 eV on average (17%; DD-r²SCAN's missed by 12% and HISS's by 11%) and by up to 1.3 in ZnO, though changes over 0.2 eV within a host all had the right sign. Ten widths in GaN were within 11% on average, but their order was unreliable.", "cross_sections": "Missed badly. 30 of 44 got a value. The 16 that release under three times their relaxation energy were off by a median factor of 10, and by up to 10⁵. The other 14 were off by a median factor of about 6,000, and by up to 10¹⁰ or more, nearly all too low, as were all 7 at attractive centres.", "barriers": "Missed. The cross-sections' own had a value for only 11, which missed by 0.02 eV on average, or as much as their size. Of the 16 classical barriers on the curves, 8 were under 0.1 eV, and the rest were 0.12 to 2.3 eV. So a high barrier or a small cross-section here doesn't show that the real capture is slow."}, "known_error": "A random sample, of 69 levels of 25 defects, was repeated in HSE06 in a cell about twice as large, at one k-point. In gaps over 2 eV the levels moved by 0.3% of the gap on average, the relaxation energies by 1.5% of their mean and the barriers by 5% of theirs. In narrower gaps those were 1.3%, 7% and 27%, the last mostly in a few cases. Cross-sections typically moved under twofold, but at worst by over 10⁵ (in Ge). By the later, fuller set of those repeats, about one in nine distances between the minima, and one in seven Huang–Rhys factors, moved by 10% or more. Searching 26 crossings in all coordinates changed their barriers by about 20% of their mean, and lowered 5 by over 0.1 eV. In a small cell, VASP's HSE06 repeated 172 sums of the two relaxation energies to 0.3% of their mean in the wider gaps, and to 0.5% in the narrower. In one more it ended in another electronic state, and was 55% higher. A barrier that rests on an extended curve is rough. Searching 61 defects again, with three times the random moves, found a lower state at 7 of their 183 stable charges (4%).", "definitions": "Q is the mass-weighted distance along the straight line from the higher charge's minimum (x = 0) to the lower's (x = 1). A charge's relaxation energy is its energy at the other's structure above its own minimum. Its phonon energy is from the cell's curvature along Q about that minimum, and its Huang–Rhys factor counts the phonons in its relaxation. A barrier on the curves is the least classical energy at which the two states meet, with the carrier at its band's edge. Tunnelling or a crossing off the line can make a real activation energy far lower, and a repulsive centre's field adds to it. Marcus's is (released − λ)²/4λ, for the mean relaxation energy λ, where the two are within twofold. A capture is inverted if it releases more than the final charge's relaxation energy. Light's energies are vertical ones, between the level and that band's edge. They're given where they lie in the gap and both charges keep the carrier on the defect, and don't show that it glows. A width is at half height, for a Gaussian. It takes one vibration along the line for all those in the cell, and so is narrower than they would give wherever soft and stiff ones both take part. A cross-section is for direct capture by many phonons alone, into one final structure, and is the coefficient over √(3kT/m), with the density-of-states mass. It leaves out capture through excited or hydrogen-like states, other vibrations, Auger capture and light, so a real one can be far larger. The carrier is taken to be in its band, though many oxides trap holes by themselves. A host's atom between the sites, with an empty site beside it, has sometimes just swung aside by about 1 Å, with its bonds whole. A small v is a vacancy.", "notes_with_values_in_HSE06_unless_they_name_another_method": ["In this host HSE06 traps a hole with no defect, about 0.35 eV from its band's edge. So a defect binds one only by as much as its level is deeper than that.", "Some of these results are doubtful; see the notes after them."], "band_gap_eV": {"HSE06": 5.62, "DD-r²SCAN": 6.33, "HISS": 6.49, "r²SCAN": 4.47}, "level_above_valence_band_eV": {"HSE06": 3.66, "DD-r²SCAN": 4.09, "HISS": 4.33, "r²SCAN": 2.87}, "distance_between_the_minima_u½Å": {"HSE06": 3.16, "DD-r²SCAN": 3.21, "HISS": 3.25, "r²SCAN": 3.05}, "longest_move_of_an_atom_Å": {"HSE06": 0.16, "DD-r²SCAN": 0.16, "HISS": 0.17, "r²SCAN": 0.15}, "part_of_each_relaxation_energy_from_ions_beyond_the_cell_eV": 0.29, "states": [{"charge": 2, "net_spin_μB": 1, "structure_in_HSE06": "One Ta lies on a 7-fold site of Hf, with 6 O at 1.89 to 2.18 Å. A 4-fold site of O is empty, 2.43 Å from the Ta.", "relaxation_energy_eV": {"HSE06": 1.01, "DD-r²SCAN": 1.04, "HISS": 1.1, "r²SCAN": 0.93}, "phonon_energy_meV": {"HSE06": 24, "DD-r²SCAN": 24, "HISS": 25, "r²SCAN": 24}, "Huang_Rhys_factor": {"HSE06": 33.0, "DD-r²SCAN": 34.0, "HISS": 36.0, "r²SCAN": 31.0}}, {"charge": 1, "net_spin_μB": 0, "structure_in_HSE06": "One Ta lies on a 7-fold site of Hf, with 6 O at 1.91 to 2.20 Å. A 4-fold site of O is empty, 2.28 Å from the Ta.", "relaxation_energy_eV": {"HSE06": 0.97, "DD-r²SCAN": 1.0, "HISS": 1.05, "r²SCAN": 0.88}, "phonon_energy_meV": {"HSE06": 25, "DD-r²SCAN": 25, "HISS": 26, "r²SCAN": 25}, "Huang_Rhys_factor": {"HSE06": 30.0, "DD-r²SCAN": 31.0, "HISS": 33.0, "r²SCAN": 28.0}}], "electron_capture": {"reaction": "Ta_Hf–v_O(+2) + e⁻ → Ta_Hf–v_O(+1)", "centre": "attractive", "energy_released_eV": {"HSE06": 1.96, "DD-r²SCAN": 2.25, "HISS": 2.16, "r²SCAN": 1.6}, "Marcus's_barrier_eV": {"HSE06": 0.24, "DD-r²SCAN": 0.37, "HISS": 0.27, "r²SCAN": 0.13}, "emitted_light_eV": {"HSE06": 0.99, "DD-r²SCAN": 1.25, "HISS": 1.11, "r²SCAN": 0.72}, "its_width_at_0_K_eV": {"HSE06": 0.46, "DD-r²SCAN": 0.46, "HISS": 0.47, "r²SCAN": 0.44}, "absorbed_light_that_frees_the_carrier_eV": {"HSE06": 2.97, "DD-r²SCAN": 3.28, "HISS": 3.26, "r²SCAN": 2.53}, "doubts_on_the_cross_section": "With the coupling at Ta_Hf–v_O(+2) instead, HSE06 gives 7.3e-18 cm². An attractive centre often captures much faster through its hydrogen-like states.", "direct_multiphonon_cross_section_at_300_K_cm²": {"HSE06": 3.2e-16, "DD-r²SCAN": 8.9e-18, "HISS": 9.8e-17, "r²SCAN": 5.6e-15}, "its_range_among_the_hybrids_in_decades": 1.6, "in_HSE06": {"coupling_eV_per_u½Å": 0.024, "coupling_taken_at": "Ta_Hf–v_O(+1)", "Sommerfeld_factor_at_300_K": 18.0, "coefficient_at_300_K_cm³_per_s": 2.8e-09, "cross_section_cm²": {"150 K": 1.6e-16, "450 K": 7.5e-16}, "its_activation_energy_near_300_K_eV": 0.05}}, "hole_capture": {"reaction": "Ta_Hf–v_O(+1) + h⁺ → Ta_Hf–v_O(+2)", "centre": "repulsive", "energy_released_eV": {"HSE06": 3.66, "DD-r²SCAN": 4.09, "HISS": 4.33, "r²SCAN": 2.87}, "barrier_on_the_curves_eV": {"DD-r²SCAN": "over 2.5", "HISS": "over 2.5"}, "Marcus's_barrier_eV": {"HSE06": 1.8, "DD-r²SCAN": 2.32, "HISS": 2.47, "r²SCAN": 1.06}, "emitted_light_eV": {"HSE06": 2.65, "DD-r²SCAN": 3.05, "HISS": 3.24, "r²SCAN": 1.94}, "its_width_at_0_K_eV": {"HSE06": 0.48, "DD-r²SCAN": 0.49, "HISS": 0.5, "r²SCAN": 0.47}, "absorbed_light_that_frees_the_carrier_eV": {"HSE06": 4.63, "DD-r²SCAN": 5.08, "HISS": 5.39, "r²SCAN": 3.75}, "doubts_on_the_cross_section": "In HSE06 the capture releases over three times its relaxation energy, where one vibration gives far too little, and other routes usually take over.", "direct_multiphonon_cross_section_at_300_K_cm²": {"HSE06": "under 1e-24", "DD-r²SCAN": "under 1e-24", "HISS": "under 1e-24", "r²SCAN": "under 1e-24"}, "in_HSE06": {"coupling_eV_per_u½Å": 0.0094, "coupling_taken_at": "Ta_Hf–v_O(+2)", "Sommerfeld_factor_at_300_K": 0.016}}, "agreement_between_methods": {"the_level_lies": {"in the gap's upper half": "HSE06, DD-r²SCAN, HISS and r²SCAN"}, "the_lower_barrier_on_the_curves_is": {"the electron's": "HSE06, DD-r²SCAN, HISS and r²SCAN"}, "the_electron's_capture_is": {"inverted": "HSE06, DD-r²SCAN, HISS and r²SCAN"}, "the_hole's_capture_is": {"inverted": "HSE06, DD-r²SCAN, HISS and r²SCAN"}, "range_of_λ_among_the_hybrids_as_percent_of_its_mean": 8}, "atoms_in_HSE06": {"orbital_that_takes_the_carrier": "By Löwdin's projections at x = 0.5 and one k-point, which can make like atoms differ, it has 24% on Hf1 (mostly d), 20% on Zr1 (mostly d), 16% on Zr2 (mostly d) and 15% on Ta1 (mostly d), and 3% on the half of the atoms that is furthest from the defect.", "bonds_and_near_distances_that_change_most_Å_from_+2_to_+1": ["Hf1–Ta1 3.774 → 3.568", "Zr1–Ta1 4.094 → 3.908", "Zr2–Ta1 3.687 → 3.503", "Hf2–O3 2.615 → 2.446", "Zr1–Hf1 3.57 → 3.44", "Zr4–O4 2.500 → 2.404", "O2–Ta1 1.955 → 2.042", "Zr1–O11 2.096 → 2.166", "Hf1–O10 2.107 → 2.164", "Zr3–O4 2.242 → 2.193"], "shortest_distances_between_a_vacancy's_neighbours_Å": ["Hf–Zr 3.49 → 3.38 (3.43 in the perfect crystal)", "Hf–Zr 3.57 → 3.44 (3.48 in the perfect crystal)", "Zr–Zr 3.65 → 3.52 (3.54 in the perfect crystal)", "Zr–Ta 3.69 → 3.50 (3.48 in the perfect crystal)", "Hf–Ta 3.77 → 3.57 (3.53 in the perfect crystal)", "Zr–Ta 4.09 → 3.91 (3.90 in the perfect crystal)"], "columns": "atom | place at x = 0, in Å from the defect's middle | move to x = 1, in Å | moments at x = 0 and 1, in μB | Bader charges likewise", "nearest_atoms": ["Ta1 | 0.84 0.55 0.68 | -0.07 -0.09 -0.09 | 0.07 0.00 | 3.06 2.84", "O2 | 1.27 1.45 2.36 | -0.06 -0.03 -0.02 | 0.00 0.00 | -1.33 -1.34", "O3 | 1.51 -0.73 -0.67 | 0.13 -0.08 0.00 | 0.02 0.00 | -1.36 -1.37", "O4 | -0.57 -0.53 1.61 | -0.02 0.00 0.12 | 0.03 0.00 | -1.40 -1.39", "O5 | 2.48 1.46 -0.07 | -0.03 -0.03 -0.02 | 0.00 0.00 | -1.35 -1.35", "O6 | 2.04 -0.86 1.83 | -0.04 -0.03 -0.01 | 0.00 0.00 | -1.38 -1.38", "Zr1 | -2.27 0.48 -1.98 | 0.06 -0.03 0.04 | 0.23 0.00 | 2.57 2.52", "Hf1 | -1.97 -1.97 0.60 | 0.06 0.07 -0.04 | 0.25 0.00 | 2.49 2.24", "Zr2 | 0.41 -2.00 -1.96 | -0.02 0.06 0.02 | 0.16 0.00 | 2.65 2.58", "O7 | -0.64 -0.53 -3.08 | 0.00 0.00 -0.04 | 0.02 0.00 | -1.41 -1.41", "O8 | -0.20 -2.87 -0.15 | 0.03 -0.03 0.02 | 0.03 0.00 | -1.40 -1.40", "O9 | -3.45 -0.93 -0.67 | -0.01 0.01 0.00 | 0.03 0.00 | -1.42 -1.40", "Zr3 | 0.41 -1.91 3.08 | -0.02 -0.01 0.02 | 0.01 0.00 | 2.75 2.75", "Hf2 | 3.40 -1.97 0.64 | -0.01 0.03 -0.03 | 0.00 0.00 | 2.78 2.78", "O10 | -1.37 -2.88 2.40 | 0.00 0.00 0.01 | 0.01 0.00 | -1.36 -1.36", "Zr4 | -2.26 0.49 3.13 | 0.01 -0.02 0.01 | 0.00 0.00 | 2.75 2.74", "O11 | -3.99 1.45 -2.69 | 0.00 -0.01 0.02 | 0.01 0.00 | -1.35 -1.36"]}, "curves_in_HSE06": {"columns": "x | Q in u½Å | the cell's energy in eV above its own minimum, of Ta_Hf–v_O(+2) | of Ta_Hf–v_O(+1). Brackets mark a point that the curve leaves out, as one charge's electrons are changing their state there or before it, and a dash one that wasn't obtained.", "points": ["-1.92 | -6.05 | 2.599 | –", "-1.41 | -4.46 | 1.405 | (3.249)", "-0.93 | -2.93 | 0.601 | 2.237", "-0.45 | -1.41 | 0.138 | 1.346", "0.00 | 0.00 | 0.000 | 0.682", "0.25 | 0.79 | 0.045 | 0.395", "0.50 | 1.58 | 0.179 | 0.180", "0.75 | 2.37 | 0.405 | 0.046", "1.00 | 3.16 | 0.726 | 0.000", "1.44 | 4.54 | 1.528 | 0.152", "1.86 | 5.89 | 2.615 | 0.614", "2.29 | 7.22 | 4.010 | 1.412", "2.72 | 8.60 | 5.769 | 2.612"]}, "host_crystal": {"primitive_cell_Å": ["0.0000 5.0511 0.0000", "-0.0077 0.0000 5.0781", "5.2654 0.0000 -0.0080"], "supercell_matrix": [[-2, 1, -1], [1, -2, -1], [-1, -2, 1]], "nearest_image_Å": 12.5, "means_over_directions_in_r²SCAN": {"optical_permittivity": 4.88, "static_permittivity": 23.6, "mean_longitudinal_optical_phonon_meV": 83}, "masses_of_one_band_and_valley_in_HSE06": {"electron": {"density_of_states": 1.8, "harmonic_mean": 1.8}, "hole": {"density_of_states": 2.5, "harmonic_mean": 1.7}}}, "notes_on_the_results": {"notes_with_values_in_HSE06_unless_they_name_another_method": ["Ta_Hf–v_O(+2) is never the lowest charge (a negative U), by at least 0.09 eV: +3 and +1 are equal at 3.57 eV from the valence band's edge.", "This Ta_Hf–v_O(+1) lies 0.18 eV above the lowest that was found at that charge, and so is metastable. The level between the two charges' lowest states is at 3.48 eV from the valence band's edge."]}, "run_times": ["HSE06 relaxation and search for lower electronic states in our DFT code, 4 runs (143 atoms): 31 to 40 s each on one H100.", "HSE06 in our DFT code: both charges' relaxations, the points of both curves, and the searches for lower electronic states (143 atoms): 224 s on one H100.", "HSE06 relaxation of the perfect supercell, and band edges in the primitive cell, in our DFT code (144 atoms): 24 s on one H200.", "HSE06 electron–phonon couplings with the band edges in our DFT code (143 atoms): 135 s on one H100.", "DD-r²SCAN in our DFT code: both charges' relaxations, the points of both curves, and the searches for lower electronic states (143 atoms): 338 s on one H100.", "DD-r²SCAN relaxation of the perfect supercell, and band edges in the primitive cell, in our DFT code (144 atoms): 24 s on one H200.", "HISS in our DFT code: both charges' relaxations, the points of both curves, and the searches for lower electronic states (143 atoms): 284 s on one H100.", "HISS relaxation of the perfect supercell, and band edges in the primitive cell, in our DFT code (144 atoms): 34 s on one H200.", "r²SCAN in our DFT code: both charges' relaxations, the points of both curves, and the searches for lower electronic states (143 atoms): 1,510 s on 32 vCPUs (AMD EPYC 9755).", "r²SCAN relaxation of the perfect supercell, and band edges in the primitive cell, in our DFT code (144 atoms): 17 s on 32 vCPUs (AMD EPYC)."]}